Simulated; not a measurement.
{"formula": "BaAg4F12", "space_group": "Im-3m", "property": "optical response and colour of a metal", "method": {"name": "r²SCAN", "program": "dft", "known_error": "In our tests on 21 metals, its reflectance near 633 nm missed the measured one by 4 percentage points in the median, but by 19 to 28 in copper, TiN and AuAl₂, and in an earlier test by 38 in VN."}, "notes": ["The spectrum is that of independent particles, without local fields or spin–orbit coupling. The free electrons' damping isn't calculated, but taken as 0.1 eV. The transitions between bands are smeared by 0.1 eV, and their lifetimes, which would smooth peaks and dips, are left out.", "A reflectance is a flat surface's at normal incidence, and the colour is that of its mirror reflection in daylight. They and ε are means over polarisations. The film is free-standing and has that mean ε, and the sunlight is AM1.5G. The sphere is far smaller than the wavelength, and a value for a range is a mean over photon energy.", "r²SCAN puts the filled d bands of Ag too high, so any transitions from them begin too low, in a true metal by some tenths of an eV.", "The lowest plasmon is taken as the first energy at which ε₁ rises through zero with an ε₂ under 2, or under 5 if that zero is sharp. The strongest peak of energy loss can lie far higher."], "caution": "The crystal's structure or ground state is in some doubt; see the notes after the results.", "values": {"unscreened_plasma_energy_of_free_electrons_eV": 3.75, "lowest_plasmon_eV": 3.5, "interband_onset_eV": null, "width_of_clear_window_above_plasmon_eV": 3.47, "reflectance_percent": {"450 nm": 56, "550 nm": 82, "633 nm": 81, "650 nm": 81}, "permittivity_at_633_nm": {"ε1": -4.8, "ε2": 1.4}, "interband_ε2": {"0.5 eV": 8.5, "0.75 eV": 10, "1 eV": 8.7, "1.25 eV": 7.0, "1.5 eV": 5.7, "2 eV": 1.1, "3 eV": 0.55, "5 eV": 0.14}, "plasmonic_quality_−ε1/ε2_at_633_nm": 3.4, "colour_CIELAB": {"L*": 92, "a*": -7, "b*": 19, "C*": 21}, "sunlight_absorbed_by_an_opaque_piece_percent": 28, "daylight_through_a_10_nm_film_percent": 88, "absorption_of_a_small_sphere_in_water_um2_per_um3": {"400 to 700 nm": 77, "700 to 1350 nm": 14}, "mean_interband_ε2_from_800_to_2500_nm": 8.1}, "structure": {"cell": {"a": 8.399}, "sites": [["Ag", "8c", 0.25, 0.25, 0.25], ["Ba", "2a", 0, 0, 0], ["F", "24h", 0, 0.2365, 0.2365]], "relaxed_in": "r²SCAN", "starting_structure": "a calculated one from the Open Quantum Materials Database"}, "ground_state": {"method": "r²SCAN", "program": "dft", "energy_above_hull_meV_per_atom": 32, "magnetic_order": "none"}, "notes_on_the_results": {"notes": ["With the transitions between bands, the lowest plasmon lies at 3.50 eV, where the mean ε₁ rises through zero and ε₂, with the free electrons' part, is 0.27.", "Up to 8 eV, the mean ε₂ of the transitions between bands has local peaks of 0.57 at 2.8 eV and 1.1 at 7.0 eV. It is already over 1 at 0.3 eV, the lowest energy that is looked at, so no onset is given. But it falls under 1 higher up. Counting only energies below 5 eV, it stays there longest from 2.03 eV, and that stretch ends at 6.97 eV. It stays under 1 from the plasmon up to 6.97 eV, which is a clear window of 3.47 eV.", "Between 0.5 and 5 eV, a small sphere of it in water absorbs with its most prominent peak at 2.16 eV, where its cross-section for each volume is 282 μm² per μm³ and ε is −3.4 + 0.80i. The sphere's plasmon needs ε₁ near −3.5 and a small ε₂.", "The remaining notes are on the crystal's structure and ground state.", "By the formula's charges, there are holes on its Ag or its anions, which r²SCAN may spread too far. So the real crystal may have moments or a gap, as most other salts with such holes do in our calculations."]}, "run_times": {"this_property": ["r²SCAN single point with independent-particle optics (17 atoms, 6×6×6 k-mesh, 179 bands, k·p interpolation between the k-points): 57 s on 4 vCPUs (AMD EPYC)."]}}